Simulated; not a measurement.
{"formula": "SrVF6", "space_group": "P-1", "property": "a calculation that gave no result", "of": {"calculation": "magnetocrystalline anisotropy", "settings": {"functional": "r2SCAN", "self-consistent": false}}, "method": {"name": "magnetocrystalline anisotropy, for the crystal as relaxed in r²SCAN+U (U = 1 eV on V)", "program": "dft"}, "notes": ["The remaining notes are on the crystal's structure and ground state.", "In our tests on five chlorides and bromides, the gap in r²SCAN with a U was up to 1.5 eV too narrow. We have tested no fluoride, whose gap may be several eV too narrow.", "r²SCAN+U can choose the wrong magnetic order, or give one to a crystal that really has none.", "A U can give moments to a compound with one d electron that really has none, as it does the metal SrVO₃, and VO₂, whose ions really pair.", "With a U, an order of the d orbitals can distort a crystal far more than it really does."], "caution": "The crystal's structure or ground state is in some doubt; see the notes after the results.", "structure": {"cell": {"a": 4.626, "b": 4.646, "c": 4.819, "alpha": 98.12, "beta": 98.09, "gamma": 98.47}, "sites": [["Sr", "1a", 0, 0, 0], ["V", "1h", 0.5, 0.5, 0.5], ["F", "2i", 0.1886, 0.2582, 0.5767], ["F", "2i", 0.2504, 0.5717, 0.1878], ["F", "2i", 0.4251, 0.8165, 0.747]], "relaxed_in": "r²SCAN+U (U = 1 eV on V)", "starting_structure": "a calculated one, made by putting other elements into a structure from the Materials Project or the Crystallography Open Database and relaxing it with the learned potential PET-OMat"}, "ground_state": {"method": "r²SCAN+U", "program": "dft", "energy_above_hull_meV_per_atom": 0, "magnetic_order": "ferromagnetic", "kind_of_order_is_decided_in_this_method": false}, "notes_on_the_results": {"notes": ["The anisotropy is not settled, since second variation couldn't be solved, and self-consistent runs alone aren't made for an order of so low a symmetry. The finest k-mesh has 168 points, with a smearing of 0.05 eV.", "The remaining notes are on the crystal's structure and ground state.", "The crystal's relaxation moved far from the starting structure.", "The crystal's relaxation began in space group R-3 with 8 atoms in the primitive cell, and didn't keep that symmetry.", "The magnetic order is undecided, since the lowest states are too close to rank with confidence.", "The gap depends on the order: in r²SCAN+U and on the same k-points, another state, with opposed spins and no net moment, has a gap that is 0.11 eV wider."]}, "run_times": {"this_calculation": ["r²SCAN single point with force-theorem magnetic anisotropy, stopped by an error (8 atoms, 5×5×5 k-mesh, spin-polarised): 21 s on 16 vCPUs (AMD EPYC).", "r²SCAN single point, 2 runs (8 atoms, spin-polarised): 32 s (5×5×5 k-mesh) and 40 s (168 k-points) on 4 vCPUs (AMD EPYC).", "pymatgen, Ewald sums of magnetic dipoles: 1 s on 4 vCPUs (Intel Xeon).", "Together these used 10 vCPU-minutes."]}}